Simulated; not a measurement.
{"formula": "Sr2Pd4Zn3Al", "space_group": "P-4m2", "property": "relaxed structure and formation energy", "method": {"name": "r²SCAN", "program": "dft", "known_error": "On alloys and other crystals with few anions or none in our tests, it missed measured formation enthalpies by 0.05 eV per atom and volumes by 1.5% on average. Its competing phases and elements may have used any of our builds. Put on one zero, their energies agreed within 0.13 meV per atom in nine of ten, but about one magnetic run in fifty ended in another state."}, "notes": ["A learned potential took the relaxation's first steps, and DFT finished it. No distortion of lower symmetry was looked for, except any that an order of spins or orbitals brings, so the crystal may be unstable against one.", "The hull is built from a list of measured and predicted phases of these elements, in the same method. Most of those were relaxed by a learned potential and then loosely by DFT, which in a few left the potential's cell as it was.", "In our tests the cohesive energies of 22 transition metals missed by 0.4 eV per atom on average, and a compound carries its elements' errors in proportion.", "The states at the Fermi level are averaged over about 0.1 eV.", "A label such as Pd1 counts that element's sites, in the structure's order.", "Our list of phases has no other structure of this formula, so none was compared."], "values": {"formation_energy_eV_per_atom": -0.632, "energy_above_hull_meV_per_atom": 31, "cohesive_energy_eV_per_atom": 3.43, "band_gap_eV": 0.0, "states_at_fermi_level_per_eV_per_atom": 0.41, "unenhanced_sommerfeld_coefficient_mJ_per_K2_per_mol_of_atoms": 0.97, "density_g_per_cm3": 6.96, "volume_Å3_per_atom": 19.66, "magnetic_order": "none", "dimensions_of_bonding": 3, "is_polar": false, "nearest_neighbours_Å": {"Pd–Al": 2.54, "Pd–Zn": 2.54, "Sr–Zn": 3.28}, "neighbours": {"Sr": "6 Zn (4 at 3.28 and 2 at 3.47 Å), 8 Pd (4 at 3.33 and 4 at 3.36 Å) and 2 Al at 3.47 Å", "Pd1 and Pd2": "4 Zn at 2.55 Å, 4 Pd at 3.06 Å and 4 Sr at 3.33 Å [distorted cuboctahedron]", "Pd3": "3 Zn (2 at 2.54 and 1 at 2.57 Å), 2 Al at 2.54 Å and 4 Sr at 3.36 Å", "Zn1": "4 Pd at 2.54 Å, 4 Al at 3.06 Å and 4 Sr at 3.47 Å", "Zn2": "5 Pd (4 at 2.55 and 1 at 2.57 Å) and 4 Sr at 3.28 Å", "Al": "4 Pd at 2.54 Å, 4 Zn at 3.06 Å and 4 Sr at 3.47 Å"}, "lowest_mixture_of_other_formulas": [{"formula": "SrPd2Zn3", "space_group": "P6/mmm", "share_of_atoms": 0.4, "formation_energy_eV_per_atom": -0.558, "structure_is_from": "OQMD"}, {"formula": "SrPd3Al2", "space_group": "P6/mmm", "share_of_atoms": 0.3, "formation_energy_eV_per_atom": -0.858, "structure_is_by_analogy": true}, {"formula": "SrPdZn", "space_group": "P6_3/mmc", "share_of_atoms": 0.2, "formation_energy_eV_per_atom": -0.573, "structure_is_from": "Alexandria"}, {"formula": "SrPd3Zn2", "space_group": "P6/mmm", "share_of_atoms": 0.1, "formation_energy_eV_per_atom": -0.676, "structure_is_from": "Alexandria"}], "energy_above_that_mixture_meV_per_atom": 31}, "structure": {"cell": {"a": 4.324, "c": 10.516}, "sites": [["Sr", "2g", 0, 0.5, 0.2414], ["Pd", "1a", 0, 0, 0], ["Pd", "1b", 0.5, 0.5, 0], ["Pd", "2g", 0, 0.5, 0.627], ["Zn", "1c", 0.5, 0.5, 0.5], ["Zn", "2g", 0, 0.5, 0.8716], ["Al", "1d", 0, 0, 0.5]], "relaxed_in": "r²SCAN", "before_relaxation": {"source": "a calculated one from the Alexandria database", "space_group": "P-4m2", "cell": {"a": 4.359, "c": 10.648}, "sites": [["Sr", "2g", 0, 0.5, 0.2439], ["Pd", "1a", 0, 0, 0], ["Pd", "1b", 0.5, 0.5, 0], ["Pd", "2g", 0, 0.5, 0.6266], ["Zn", "1c", 0.5, 0.5, 0.5], ["Zn", "2g", 0, 0.5, 0.8692], ["Al", "1d", 0, 0, 0.5]]}}, "notes_on_the_results": {"notes": ["The formation energy is relative to fcc Sr (ferromagnetic in r²SCAN, unlike the real metal; the moments lower that metal by about 8 meV per Sr atom), fcc Pd (ferromagnetic in r²SCAN, unlike the real metal; the moments lower that metal by about 10 meV per Pd atom), hcp Zn and fcc Al.", "No lower state came from starting with parallel spins."]}, "run_times": {"relaxation_and_ground_state": ["The learned potential PET-MAD, first guess at the structure, which DFT may not use (10 atoms): 15 s on 4 vCPUs (AMD EPYC).", "r²SCAN single point, 5 runs (10 atoms): from 14 s (192 k-points, light settings) to 26 s (192 k-points, spin-polarised, light settings) on 4 vCPUs (AMD EPYC), summing to 1.7 min.", "r²SCAN relaxation, 2 runs (10 atoms, 5 steps): 12 s (196 k-points) and 17 s (432 k-points) on 16 vCPUs (AMD EPYC).", "r²SCAN single point with band energies (10 atoms, 256 k-points, bands at 115 k-points): 19 s on 16 vCPUs (AMD EPYC).", "Together these used 20 vCPU-minutes."]}}